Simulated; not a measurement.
{"formula": "Ba3SrPd", "space_group": "Pmn2_1", "property": "magnetic ground state among collinear orders", "method": {"name": "r²SCAN+rVV10", "program": "dft", "known_error": "On metals with no moment on V to Ni or in an f shell in our tests, it told rightly whether a magnet has a net moment or is an antiferromagnet in 4 of 7, gave moments to 7 of 18 that have no magnetic order, and made weak magnets' moments several times too large. Its competing phases and elements may have used any of our builds. Put on one zero, their energies agreed within 0.13 meV per atom in nine of ten, but about one magnetic run in fifty ended in another state."}, "notes": ["r²SCAN+rVV10 can give a metal moments that are too large, or that the real one lacks, and can choose the wrong order."], "caution": "Some of these results are doubtful; see the notes after them.", "structure": {"cell": {"a": 8.919, "b": 7.744, "c": 7.389}, "sites": [["Ba", "2a", 0, 0.1705, 0], ["Ba", "4b", 0.2486, 0.3347, 0.49], ["Sr", "2a", 0, 0.8192, 0.4834], ["Pd", "2a", 0, 0.5021, 0.2388]], "relaxed_in": "r²SCAN+rVV10", "starting_structure": "a calculated one from the Alexandria database"}, "values": {"magnetic_order": "ferromagnetic", "kind_of_order_is_decided_in_this_method": false, "net_moment_μB_per_formula_unit": 0.31, "magnetisation_T": 0.014, "spin_polarisation_at_fermi_level_percent": -12, "list_of_orders": [{"order": "parallel spins", "energy_meV_per_magnetic_atom": 0}, {"order": "no moments", "energy_meV_per_magnetic_atom": 32}]}, "ground_state": {"method": "r²SCAN+rVV10", "program": "dft", "energy_above_hull_meV_per_atom": 10}, "notes_on_the_results": {"notes": ["By their coarse meshes of k-points, the list's energies can be several meV off.", "The polarisation is averaged over about 0.1 eV, and is negative since it favours the minority spin.", "The magnetic order is undecided, since no order with opposed spins was tried. The values are for parallel spins. The moment lies between the atoms.", "This is the lowest state found from two collinear starts. The list's distances and energies, per Pd, are from rougher runs with fewer k-points, on the structure relaxed from parallel spins. With the two compared states relaxed and with the full k-points, the best other state lies 37 meV per Pd higher. Most of the moment lies outside the spheres of the atoms that count as magnetic, so these energies aren't couplings between those atoms' spins."]}}